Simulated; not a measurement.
{"formula": "GaCrS3", "space_group": "C2/c", "property": "phonon spectrum", "method": {"name": "harmonic phonons by finite displacements in r²SCAN", "program": "The DFT code for the forces and phonopy 4.13 for the interpolation, with our own scripts for the force constants and sums", "known_error": "In our tests of r²SCAN on magnetic insulators, mostly with a U, the highest optical frequency at Γ, without any longitudinal shift, was typically 1% from the measured one and at worst 35% (17 crystals), and the entropy, which lacks the spins' part, up to 22% too low (4)."}, "notes": ["The force constants are from frozen waves at 8 distinct wavevectors, on a superlattice that is at least 12 Å across.", "Its magnetic state has less symmetry than its space group, as has any distortion that comes with it, which can split modes, and where it makes two kinds of one named point, the softer is listed.", "The LO–TO splitting is from Born charges and ε∞ found by perturbation theory with PBEsol+U, on the crystal as relaxed in PBEsol+U, with a U of 2.8 eV on Cr, so the longitudinal modes and the highest frequency are less sure than the rest.", "The optical frequencies at Γ are without the shift of the longitudinal modes.", "The sums over the modes are given whether or not the crystal survives to each temperature, and leave out anharmonicity, thermal expansion and the spins' part.", "An instability between the calculated wavevectors could be missed, as could a weak one to a uniform strain.", "The Debye temperature is that of a Debye spectrum with the same mean frequency, and can lie far from the usual one, which rests on the sound waves.", "The dispersion's lines are in the reciprocal axes of the conventional cell, and run from Γ up to the wave that doubles the primitive cell. A point with * is interpolated, which is least sure for the lowest branches, and can make a real mode imaginary. At ζ = 0 the longitudinal modes have their shift for that direction. The moments make some equivalent directions unlike. Each line is only one of those, and its indices don't say which.", "Wavevectors q are in the reciprocal axes of the conventional cell.", "The remaining notes are on the crystal's structure and ground state.", "r²SCAN can choose the wrong magnetic order, or give one to a crystal that really has none."], "caution": "The crystal's structure or ground state is in some doubt; see the notes after the results.", "structure": {"cell": {"a": 11.558, "b": 10.629, "c": 6.221, "beta": 100.23}, "sites": [["Ga", "8f", 0.1822, 0.0939, 0.2981], ["Cr", "4e", 0, 0.4107, 0.25], ["Cr", "4e", 0, 0.7571, 0.25], ["S", "8f", 0.1097, 0.4129, 0.6215], ["S", "8f", 0.122, 0.267, 0.1023], ["S", "8f", 0.1273, 0.0899, 0.6276]], "relaxed_in": "r²SCAN", "starting_structure": "a calculated one from the Alexandria database"}, "values": {"has_imaginary_modes": false, "highest_frequency_cm-1": 416, "optical_frequencies_at_gamma_cm-1": [89, 89, 90, 92, 111, 113, 120, 121, 122, 124, 134, 134, 142, 149, 154, 158, 177, 191, 192, 195, 195, 213, 223, 230, 240, 245, 246, 255, 258, 264, 283, 287, 292, 296, 297, 303, 306, 311, 317, 326, 328, 336, 336, 339, 345, 359, 365, 374, 375, 377, 380, 385, 387, 388, 393, 395, 399], "highest_longitudinal_frequency_at_gamma_cm-1": 416, "frequencies_at_zone_boundary_cm-1": {"q = (1/2, 1/2, 0)": [62, 63, 73, 75, 85, 93, 95, 112, 115, 122, 122, 126, 129, 130, 137, 147, 149, 160, 162, 164, 165, 187, 191, 201, 206, 225, 226, 236, 240, 253, 256, 259, 265, 286, 288, 290, 297, 301, 302, 304, 316, 319, 325, 328, 335, 337, 346, 348, 366, 366, 374, 377, 379, 382, 386, 388, 392, 395, 397, 414], "q = (1, 0, 0)": [66, 66, 78, 84, 88, 91, 106, 106, 110, 119, 124, 126, 128, 137, 141, 148, 156, 157, 160, 171, 182, 184, 188, 203, 208, 215, 218, 225, 236, 243, 250, 260, 271, 286, 293, 294, 294, 298, 300, 305, 317, 320, 323, 327, 334, 340, 340, 364, 369, 374, 375, 377, 382, 383, 387, 391, 392, 393, 398, 402], "q = (1/2, 1/2, 1/2)": [79, 83, 89, 91, 97, 103, 104, 108, 111, 116, 121, 122, 135, 135, 136, 142, 146, 150, 156, 158, 173, 180, 186, 192, 202, 217, 229, 237, 243, 246, 257, 260, 274, 283, 285, 289, 292, 292, 305, 307, 314, 321, 331, 331, 334, 343, 344, 352, 366, 367, 370, 376, 382, 385, 389, 391, 392, 395, 397, 398], "q = (1, 0, 1/2)": [80, 81, 92, 92, 98, 98, 108, 108, 119, 119, 121, 121, 134, 135, 142, 142, 148, 148, 150, 150, 179, 180, 197, 197, 212, 212, 230, 230, 242, 242, 258, 258, 267, 267, 285, 285, 295, 296, 304, 304, 326, 326, 330, 330, 338, 338, 348, 348, 372, 372, 376, 376, 383, 383, 387, 388, 396, 396, 396, 397], "q = (0, 0, 1/2)": [83, 83, 86, 86, 89, 89, 102, 102, 112, 113, 121, 121, 132, 132, 140, 140, 150, 150, 156, 156, 168, 168, 188, 188, 223, 223, 235, 235, 249, 250, 262, 262, 275, 276, 286, 286, 293, 293, 303, 303, 313, 314, 337, 337, 337, 338, 345, 346, 366, 366, 370, 370, 383, 383, 389, 389, 392, 392, 399, 399]}, "dispersion_cm-1": {"(ζ, 0, 0)": {"ζ = 0": [0, 0, 0, 89, 90, 92, 98, 111, 113, 120, 121, 122, 124, 134, 134, 142, 149, 158, 159, 177, 191, 192, 195, 195, 213, 223, 233, 240, 245, 246, 258, 261, 264, 284, 287, 292, 296, 297, 303, 306, 311, 317, 326, 328, 336, 336, 339, 357, 365, 365, 374, 375, 377, 380, 385, 388, 392, 393, 395, 399], "ζ = 1/2*": [45, 46, 82, 83, 89, 91, 97, 106, 108, 117, 122, 123, 128, 131, 139, 147, 148, 161, 164, 168, 187, 188, 192, 206, 213, 214, 223, 233, 243, 248, 253, 259, 268, 286, 289, 293, 295, 296, 303, 305, 316, 317, 325, 328, 334, 339, 340, 361, 365, 372, 373, 374, 381, 381, 386, 392, 392, 393, 399, 399], "ζ = 1": [66, 66, 78, 84, 88, 91, 106, 106, 110, 119, 124, 126, 128, 137, 141, 148, 156, 157, 160, 171, 182, 184, 188, 203, 208, 215, 218, 225, 236, 243, 250, 260, 271, 286, 293, 294, 294, 298, 300, 305, 317, 320, 323, 327, 334, 340, 340, 364, 369, 374, 375, 377, 382, 383, 387, 391, 392, 393, 398, 402]}, "(0, ζ, 0)": {"ζ = 0": [0, 0, 0, 89, 89, 90, 93, 111, 113, 120, 121, 122, 124, 134, 134, 142, 149, 154, 158, 177, 191, 192, 195, 195, 213, 223, 230, 240, 245, 246, 255, 258, 264, 283, 287, 292, 297, 297, 303, 306, 317, 317, 326, 328, 336, 339, 340, 345, 359, 365, 374, 375, 377, 379, 385, 387, 393, 395, 397, 416], "ζ = 1/2*": [50, 59, 80, 85, 85, 87, 94, 102, 106, 117, 120, 123, 135, 135, 141, 151, 151, 160, 165, 165, 167, 185, 194, 198, 203, 224, 230, 232, 239, 253, 255, 259, 265, 287, 288, 292, 294, 301, 302, 303, 316, 320, 324, 328, 336, 337, 341, 350, 365, 367, 375, 378, 379, 382, 386, 389, 393, 394, 396, 414], "ζ = 1": [66, 66, 78, 84, 88, 91, 106, 106, 110, 119, 124, 126, 128, 137, 141, 148, 156, 157, 160, 171, 182, 184, 188, 203, 208, 215, 218, 225, 236, 243, 250, 260, 271, 286, 293, 294, 294, 298, 300, 305, 317, 320, 323, 327, 334, 340, 340, 364, 369, 374, 375, 377, 382, 383, 387, 391, 392, 393, 398, 402]}, "(0, 0, ζ)": {"ζ = 0": [0, 0, 0, 89, 90, 92, 93, 111, 113, 120, 121, 122, 124, 134, 134, 142, 149, 154, 158, 177, 191, 192, 195, 195, 213, 223, 230, 240, 245, 246, 255, 258, 264, 283, 287, 292, 296, 297, 303, 306, 311, 317, 326, 335, 336, 337, 339, 345, 365, 369, 374, 375, 377, 380, 385, 388, 393, 395, 399, 402], "ζ = 1/4*": [48, 49, 84, 85, 92, 93, 96, 106, 112, 116, 121, 121, 129, 131, 133, 138, 141, 150, 160, 167, 176, 180, 192, 200, 223, 225, 235, 236, 245, 245, 255, 268, 269, 277, 279, 289, 294, 299, 304, 305, 313, 315, 329, 337, 337, 339, 341, 346, 366, 367, 369, 374, 381, 381, 387, 389, 393, 394, 396, 402], "ζ = 1/2": [83, 83, 86, 86, 89, 89, 102, 102, 112, 113, 121, 121, 132, 132, 140, 140, 150, 150, 156, 156, 168, 168, 188, 188, 223, 223, 235, 235, 249, 250, 262, 262, 275, 276, 286, 286, 293, 293, 303, 303, 313, 314, 337, 337, 337, 338, 345, 346, 366, 366, 370, 370, 383, 383, 389, 389, 392, 392, 399, 399]}}, "density_of_states": {"bin_width_cm-1": 25, "percent_of_modes": [0, 0, 2, 9, 8, 9, 6, 5, 4, 6, 6, 8, 7, 8, 6, 14, 1]}, "mean_frequency_cm-1": 243, "mean_frequency_by_element_cm-1": {"Ga": 181, "Cr": 233, "S": 267}, "debye_temperature_of_the_mean_frequency_K": 466, "widest_gap_cm-1": 0, "zero_point_energy_meV_per_atom": 45.2, "vibrational_free_energy_meV_per_atom": {"50 K": 45, "100 K": 43, "200 K": 30, "298 K": 8, "600 K": -100, "1000 K": -301}, "vibrational_entropy_J_per_K_mol_atoms": {"50 K": 1.7, "100 K": 6.8, "200 K": 17.4, "298 K": 25.6, "600 K": 41.8, "1000 K": 54.3}, "isochoric_heat_capacity_J_per_K_mol_atoms": {"50 K": 4.1, "100 K": 11.1, "200 K": 19.1, "298 K": 21.9, "600 K": 24.1, "1000 K": 24.6}, "isochoric_specific_heat_at_298_K_J_per_g_K": 0.503, "mean_on_site_force_constant_N_per_m": {"Ga": 177, "Cr": 188, "S": 156}, "rms_displacement_along_one_axis_at_298_K_Å": {"Ga": 0.084, "Cr": 0.073, "S": 0.09}, "rms_displacement_along_one_axis_at_0_K_Å": {"Ga": 0.042, "Cr": 0.041, "S": 0.051}, "rms_displacement_by_axis_at_298_K_Å": {"Ga": {"a": 0.088, "b": 0.083, "c": 0.082}, "Cr": {"a": 0.076, "b": 0.072, "c": 0.071}, "S": {"a": 0.098, "b": 0.087, "c": 0.081}}}, "ground_state": {"method": "r²SCAN", "program": "dft", "energy_above_hull_meV_per_atom": 43, "magnetic_order": "antiferromagnetic"}, "notes_on_the_results": {"notes": ["The zone's boundary is listed only where a wave doubles the cell. The softest mode there has 38% of its kinetic energy on Ga, 36% on S and 26% on Cr.", "The spectrum has no gap wider than 6 cm⁻¹.", "The forces are those of its calculated antiferromagnetic order at 0 K.", "The remaining notes are on the crystal's structure and ground state.", "The crystal lies 43 meV per atom above another structure of this formula, one built by analogy with a form of GaCrSe₃, in space group Pnma.", "Without a U, the gap in r²SCAN of a compound with moments on an open d shell can be several times too narrow."]}, "run_times": {"this_property": ["r²SCAN single point, 271 runs (spin-polarised): from 19 s (40 atoms, 32 k-points) to 3.5 min (80 atoms, 16 k-points) on 16 vCPUs, summing to 6.5 h.", "PBEsol+U single point, 3 runs (40 atoms, spin-polarised): from 11 s (18 k-points) to 52 s (64 k-points) on 16 vCPUs (Intel Xeon), summing to 1.7 min.", "PBEsol+U relaxation (40 atoms, 30 k-points, spin-polarised, 6 steps): 43 s on 16 vCPUs (Intel Xeon).", "PBEsol+U single point with band energies, 4 runs (40 atoms, 60 k-points, spin-polarised): from 52 s (bands at 15 k-points) to 2.9 min (bands at 139 k-points) on 16 vCPUs (Intel Xeon), summing to 6.5 min.", "PBEsol+U DFPT permittivity and Born charges with their ground state (40 atoms, 32 k-points, further k-points of its own for the field's response, spin-polarised): 15 min on 16 vCPUs (Intel Xeon).", "phonopy, phonon spectrum and thermal properties from given force constants (20 atoms): 6 s on 4 vCPUs (AMD EPYC).", "phonopy, phonon density of states from given force constants (20 atoms): 3 s on 4 vCPUs (AMD EPYC).", "phonopy, phonon dispersion from given force constants (20 atoms): 2 s on 4 vCPUs (AMD EPYC).", "Together these used 110 vCPU-hours."]}}